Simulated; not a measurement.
{"formula": "MoBr3", "space_group": "P6_3/mcm", "property": "band gap", "method": {"name": "HSE06, without phonons or spin–orbit coupling", "program": "dft", "known_error": "In our one test on a magnet of a 4d or 5d metal HSE06's gap was about 2 eV wider than the measured one, and in 44 magnetic insulators of 3d metals it missed by 0.7 eV on average."}, "notes": ["Excitations within a partly filled d shell can absorb light far below this gap.", "An atomic sphere holds only a third to three quarters of a 4d or 5d ion's spin.", "The remaining notes are on the crystal's structure and ground state.", "A real form can lie above another if it is made at high pressure or temperature. DFT can also misrank two forms, as r²SCAN puts rutile above anatase, and hcp Co above bcc.", "r²SCAN+U+rVV10 can choose the wrong magnetic order, or give one to a crystal that really has none."], "caution": "The crystal's structure or ground state is in some doubt; see the notes after the results.", "values": {"band_gap_eV": 3.12, "gap_type": "indirect", "valence_top_at": "L", "conduction_bottom_at": "A", "least_direct_gap_eV": 3.18, "least_direct_gap_at": "L", "sizes_of_the_largest_moments_within_atomic_spheres_μB": {"Mo": 2.14}}, "structure": {"cell": {"a": 6.558, "c": 6.422}, "sites": [["Mo", "2b", 0, 0, 0], ["Br", "6g", 0.3158, 0, 0.25]], "relaxed_in": "r²SCAN+U+rVV10 (U = 2.7 eV on Mo)", "starting_structure": "a measured one from the Crystallography Open Database"}, "ground_state": {"method": "r²SCAN+U+rVV10", "program": "dft", "energy_above_hull_meV_per_atom": 31, "band_gap_eV": 3.14, "magnetic_order": "antiferromagnetic"}, "notes_on_the_results": {"notes": ["The remaining notes are on the crystal's structure and ground state.", "The crystal's relaxation began in space group Pmmn with 16 atoms in the primitive cell, and ended within 0.03 Å of the higher symmetry of space group P6_3/mcm.", "The crystal lies 31 meV per atom above another structure of this formula, one built by analogy with a form of CrBr₃, in space group R-3.", "The gap in r²SCAN+U+rVV10 may be too narrow, but a U on Mo or W can also open a gap in a crystal that is really a metal.", "A U works against bonds between atoms of Mo or W, and favours moments in their place: in our tests with r²SCAN, it removed the pairs of MoO₂'s measured structure, and took the real La₂Mo₂O₇ from 9 to 67 meV per atom above the hull. Here such atoms have moments and lie near enough to bond, so those moments, the structure and any gap may be false, and the crystal may seem more stable than it is."]}, "run_times": {"this_property": ["HSE06 single point with band energies (8 atoms, 3×3×3 k-mesh, bands at 7 k-points, spin-polarised): 25 s on 16 vCPUs (AMD EPYC).", "PBEsol+U single point (8 atoms, 3×3×3 k-mesh, spin-polarised): 6 s on 4 vCPUs (AMD EPYC).", "HSE06 single point (8 atoms, 3×3×3 k-mesh, spin-polarised): 35 s on 16 vCPUs (AMD EPYC).", "Together these used 16 vCPU-minutes."]}}